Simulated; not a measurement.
{"formula": "MnTa2S6", "space_group": "P-1", "property": "magnetic ground state among collinear orders", "method": {"name": "r²SCAN+rVV10", "program": "dft", "known_error": "On insulators without a U in our tests, it told rightly whether a magnet has a net moment or is an antiferromagnet in 124 of 135, missed measured ordered moments by 0.4 μB on average, and gave an order to 9 of 22 that really have none. Its competing phases and elements may have used any of our builds. Put on one zero, their energies agreed within 0.13 meV per atom in nine of ten, but about one magnetic run in fifty ended in another state."}, "notes": ["The moments are spins alone, and a site's is that within a sphere whose radius is about 0.4 of its atom's shortest bond.", "A label such as S2 counts that element's sites, in the structure's order.", "The values with spin–orbit coupling rest on a further run, with no atom moved and the spins started along c. All the others leave it out."], "caution": "Some of these results are doubtful; see the notes after them.", "structure": {"cell": {"a": 3.447, "b": 7.203, "c": 8.105, "alpha": 75.71, "beta": 77.91, "gamma": 89.57}, "sites": [["Mn", "1a", 0, 0, 0], ["Ta", "2i", 0.3813, 0.675, 0.3079], ["S", "2i", 0.1674, 0.5778, 0.655], ["S", "2i", 0.1711, 0.0982, 0.657], ["S", "2i", 0.4981, 0.7482, 0.0084]], "relaxed_in": "r²SCAN+rVV10", "starting_structure": "a calculated one from the Alexandria database"}, "values": {"magnetic_order": "antiferromagnetic", "kind_of_order_is_decided_in_this_method": true, "net_moment_μB_per_formula_unit": 0.0, "site_moments_μB": {"Mn": [4.14, -4.14], "S2": [0.04, -0.04]}, "with_spin_orbit": {"sizes_of_spin_moments_μB": {"Mn": 4.13}}, "without_it_on_the_same_k_points": {"sizes_of_spin_moments_μB": {"Mn": 4.14}}, "list_of_orders": [{"order": "the ground state's order (spins opposed in all of the Mn–Mn pairs at 3.45 Å, none at 7.21 Å and half at 8.11 Å)", "energy_meV_per_magnetic_atom": -7.8}, {"order": "spins opposed in all of the Mn–Mn pairs at 3.45 Å, all at 7.21 Å and half at 8.11 Å", "energy_meV_per_magnetic_atom": -7.7}, {"order": "parallel spins", "energy_meV_per_magnetic_atom": 0}, {"order": "spins opposed in none of the Mn–Mn pairs at 3.45 Å, none at 7.21 Å and all at 8.11 Å", "energy_meV_per_magnetic_atom": 1.1}]}, "ground_state": {"method": "r²SCAN+rVV10", "program": "dft", "energy_above_hull_meV_per_atom": 31}, "notes_on_the_results": {"notes": ["By their coarse meshes of k-points, the list's energies can be several meV off.", "The crystal's relaxation began in space group C2/m with 9 atoms in the primitive cell, and didn't keep that symmetry.", "Spins are opposed in all of the Mn–Mn pairs at 3.45 Å. The spins form alternating (100) layers, 3.4 Å apart.", "This is the lowest state found from 22 collinear starts. The list's distances and energies, per Mn, are from rougher runs with fewer k-points, on one structure from earlier in the search, far from the final one. With the two compared states relaxed and with the full k-points, this state lies 14.6 meV per Mn below parallel spins. The list leaves out further states, from +1.8 up.", "Calculated moments can open a gap as narrow as this crystal's in one that is really a metal, as r²SCAN's do in TaSe₂, though a real gap may also be wider."]}}